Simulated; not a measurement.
{"formula": "PtAu3", "space_group": "C2/m", "property": "Mössbauer parameters", "of": {"nucleus": "197Au"}, "method": {"name": "r²SCAN", "program": "dft", "known_error": "Those of linear gold(I) were 11 to 38% too small, and those of square-planar gold(III) up to 1.9 mm/s off, most of all where the measured one is near zero."}, "notes": ["Spin–orbit coupling is left out, which can move the gradients at and beside Pt and Au. In our tests it moved some heavy elements' by next to nothing, and Bi's in Bi₂Se₃ by over half."], "structure": {"cell": {"a": 9.522, "b": 2.912, "c": 4.959, "beta": 100.56}, "sites": [["Pt", "2a", 0, 0, 0], ["Au", "2d", 0, 0.5, 0.5], ["Au", "4i", 0.2532, 0, 0.7536]], "relaxed_in": "r²SCAN", "starting_structure": "a calculated one from the Alexandria database"}, "values": {"sites": {"Au1": {"isomer_shift_mm_per_s": null, "quadrupole_splitting_mm_per_s": -0.72, "Vzz_1e21_V_per_m2": -6.49, "asymmetry": 0.51, "Vzz_axis": "at 50° to its shortest bond (to Au)"}, "Au2": {"isomer_shift_mm_per_s": null, "quadrupole_splitting_mm_per_s": -0.45, "Vzz_1e21_V_per_m2": -4.23, "asymmetry": 0.03, "Vzz_axis": "at 37° to its shortest bond (to Pt)"}}}, "ground_state": {"method": "r²SCAN", "program": "dft", "energy_above_hull_meV_per_atom": 22, "magnetic_order": "none"}, "notes_on_the_results": {"notes": ["The parameters are for atoms at rest. Velocities are for the γ ray of 77.3 keV. The splitting has the sign of eQVzz, for the ground level's tabulated quadrupole moment Q of +547 mb (Stone, IAEA, INDC(NDS)-0833, 2021). A site's number counts its element's sites in the structure's order.", "At Au1 the isomer shift comes out as −0.69 mm/s.", "At Au2 the isomer shift comes out as −0.91 mm/s.", "By Löwdin's projections in the DFT code, Au1's d orbitals hold 9.73 electrons, and dxy + dx²−y² − (dxz + dyz)/2 − dz² is +0.02, with z along the axis of Vzz; Au2's d orbitals hold 9.75 electrons, and dxy + dx²−y² − (dxz + dyz)/2 − dz² is +0.01, with z along the axis of Vzz. These counts move charge from anions to cations, so they compare only between sites with like neighbours, and to about 0.03 electron. A positive imbalance makes Vzz more positive, but uneven p orbitals, which aren't counted, often outweigh it.", "The isomer shift is against a source in Pt, from the density at the nucleus by a straight line that is fitted to the measured shifts of 12 sites. It misses those by nearly a fifth of their range, so the shift isn't given as a value."]}, "run_times": {"this_property": ["r²SCAN single point with electric field gradients (4 atoms, 16,000 k-points): 92 s on 16 vCPUs (Intel Xeon).", "r²SCAN single point with electric field gradients on a coarser k-mesh as a check (4 atoms, 5,488 k-points): 2.0 min on 4 vCPUs (Intel Xeon).", "r²SCAN single point (4 atoms, 3,430 k-points): 17 s on 16 vCPUs (AMD EPYC).", "Together these used 37 vCPU-minutes."]}}